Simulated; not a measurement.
{"formula": "Rb2YScTe4", "space_group": "P2/m", "property": "point defect", "of": {"defect": "N on Te's site", "site": ["Te", "2m", 0.2433, 0, 0.6993]}, "method": {"name": "r²SCAN+rVV10 supercell at one k-point, searched from several starting structures in PBEsol, corrected for its size, and set against HSE06's band edges", "program": "VASP 6.6.1, with our DFT code for the band edges and the permittivity, and pydefect 0.10.1 for the correction", "known_error": "Twenty-four acceptors' levels were 0.26 eV from measured ones on average, and mostly too deep; formation energies were 0.5 eV off for Schottky and Frenkel pairs, nearly all in halides, and a like calculation of neutral oxygen vacancies was 0.8 eV off."}, "notes": ["Charges from +1 to −1 were calculated, in a supercell of 48 atoms whose images lie 9.8 Å apart. There, at one mean-value k-point, away from Γ, VASP relaxed eleven defect structures with PBEsol, and then, with r²SCAN+rVV10, the best at each charge that the defect held. A relaxation stops, often at its first step in the second functional, once it is predicted to gain under 4 meV more in the first or 8 meV in the second, and that gain is counted. One that runs out of steps may have up to 50 meV left. The size correction (after Kumagai and Oba) uses a static permittivity of 7.7 to 15.2 by axis. Of two sites it is on the one that is lowest at a charge of −1, by 0.02 eV in PBEsol. Its other charges were started only there, and on another site its levels may differ.", "N₂ is taken as no richer than at 1000 K and 1 bar, and all else is at 0 K.", "Only the nearest neighbours are listed, so longer bonds may be left out.", "The remaining notes are on the crystal's structure and ground state.", "The gap in r²SCAN+rVV10 is typically 20 to 30% too narrow, by our tests.", "With spin–orbit coupling a gap in r²SCAN+rVV10 is usually too narrow, so it needn't be nearer the real one than the gap without."], "values": {"host_band_gap_eV": 1.76, "stable_charges": [0, -1], "transition_levels": [{"charges": "0/-1", "above_valence_band_eV": 0.04, "below_conduction_band_eV": 1.72, "kind": "shallow acceptor"}], "formation_energy_with_fermi_level_at_valence_band_top_eV": {"+1": 3.32, "0": 2.81, "-1": 2.85}, "formation_energy_with_fermi_level_in_mid_gap_eV": 1.97, "growth_for_these_energies": {"favours_the_defect": "most", "chemical_potentials_from_elements_at_0_K_eV": {"N": -1.03, "Te": -0.35}, "in_equilibrium_with": ["the phases into which the crystal would decompose, in its place", "solid RbScTe₂ (structure by analogy)", "solid ScN from the Materials Project", "solid Rb₂Te₂ from the Materials Project"]}}, "structure": {"cell": {"a": 7.622, "b": 4.396, "c": 8.789, "beta": 106.77}, "sites": [["Rb", "1a", 0, 0, 0], ["Rb", "1e", 0.5, 0.5, 0], ["Y", "1f", 0, 0.5, 0.5], ["Sc", "1g", 0.5, 0, 0.5], ["Te", "2m", 0.2433, 0, 0.6993], ["Te", "2n", 0.2786, 0.5, 0.306]], "relaxed_in": "r²SCAN+rVV10", "starting_structure": "a calculated one from the Alexandria database"}, "ground_state": {"method": "r²SCAN+rVV10", "program": "our DFT code", "energy_above_hull_meV_per_atom": 8, "magnetic_order": "none"}, "notes_on_the_results": {"notes": ["Aligned by the mean electrostatic potential, HSE06's valence-band top lies 0.20 eV below r²SCAN+rVV10's, and its conduction-band bottom 0.25 eV above r²SCAN+rVV10's, whose gap is 1.31 eV with the supercell's settings. These values leave out spin–orbit coupling, which narrows the ground state's gap by 0.29 eV. Unless it is said below, a deep level stays put while those edges move, so its depth changes by that edge's shift.", "The level (0/−1) is shallow: no deeper state of its hole was found by a search that began in PBEsol, and a hydrogen-like model with a calculated band mass of 0.48 free-electron masses binds it by roughly 0.045 eV. No positive state was found to be stable in the gap (though the crossing (+1/−1) lies only 0.24 eV inside the valence band).", "At a charge of −1, it has 1 Sc at 2.00 Å and 2 Y at 2.21 Å, where Te had 1 Sc at 2.98 Å, 2 Y at 3.08 Å and 3 Rb at 3.56 to 3.64 Å (of which 3 Rb are now 4.28 to 4.41 Å away), and lies 1.0 Å off the site.", "At a charge of +1 it or the atoms near it can rearrange, but the best such structure that was found misses being stable by 0.52 eV where it comes nearest: it has 1 Sc at 2.02 Å, 1 Te at 2.12 Å and 1 Y at 2.21 Å, where Te had 1 Sc at 2.98 Å, 2 Y at 3.08 Å and 3 Rb at 3.56 to 3.64 Å (of which 3 Rb are now 4.47 to 5.61 Å away and 1 Y is now 4.08 Å away), and lies 2.2 Å off the site.", "These energies put the crystal 8 meV per atom above its competing phases of other formulas, which is within the functional's error, so it is taken as level with them, which narrows the chemical potentials' range or fixes them."]}, "run_times": {"this_property": ["Our DFT code, r²SCAN single point, 2 runs (8 atoms): 12 s (36 k-points) and 16 s (140 k-points) on 4 vCPUs (Intel Xeon).", "Our DFT code, r²SCAN single point with band energies (8 atoms, 36 k-points, bands at 96 k-points): 5 s on 16 vCPUs (AMD EPYC).", "Our DFT code, r²SCAN single point with band energies, 2 runs (8 atoms): 12 s (36 k-points, bands at 21 k-points) and 15 s (72 k-points, bands at 4 k-points) on 4 vCPUs (Intel Xeon).", "Our DFT code, HSE06 single point with band energies (8 atoms, 48 k-points, bands at 2 k-points): 2.4 min on 16 vCPUs (Intel Xeon).", "Our DFT code, r²SCAN DFPT Γ-point phonons, permittivity and Born charges with their ground state (8 atoms, 80 k-points, further k-points of its own for the field's response): 43 s on 16 vCPUs (AMD EPYC).", "pydefect, finite-size charge corrections, 10 runs: 3 to 4 s each on 4 vCPUs (AMD EPYC), summing to 39 s.", "Its runs, timed or not, include those on the perfect crystal, and any on an element, but not those behind its hull of competing phases."]}}